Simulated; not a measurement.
{"formula": "PbMn3(PO4)3", "space_group": "Imma", "property": "a calculation that gave no result", "of": {"calculation": "magnetocrystalline anisotropy", "settings": {"functional": "r2SCAN", "self-consistent": false}}, "method": {"name": "magnetocrystalline anisotropy, for the crystal as relaxed in r²SCAN+U (U = 1.7 eV on Mn)", "program": "dft"}, "notes": ["The remaining notes are on the crystal's structure and ground state.", "In our tests on oxides of divalent Mn or Ni, the gap in r²SCAN with a U was mostly too narrow, by up to 1.8 eV.", "r²SCAN+U can choose the wrong magnetic order, or give one to a crystal that really has none."], "caution": "The crystal's structure or ground state is in some doubt; see the notes after the results.", "structure": {"cell": {"a": 10.328, "b": 13.917, "c": 6.661}, "sites": [["Pb", "4e", 0, 0.25, 0.3864], ["Mn", "4a", 0, 0, 0], ["Mn", "8g", 0.25, 0.6325, 0.25], ["P", "4e", 0, 0.25, 0.908], ["P", "8g", 0.25, 0.073, 0.25], ["O", "8h", 0, 0.1602, 0.0403], ["O", "8i", 0.1181, 0.25, 0.7645], ["O", "16j", 0.1385, -0.0007, 0.1986], ["O", "16j", 0.2076, 0.1333, 0.4287]], "relaxed_in": "r²SCAN+U (U = 1.7 eV on Mn)", "starting_structure": "a measured one from the Crystallography Open Database"}, "ground_state": {"method": "r²SCAN+U", "program": "dft", "energy_above_hull_meV_per_atom": 0, "magnetic_order": "antiferromagnetic"}, "notes_on_the_results": {"notes": ["The anisotropy is not settled, since the spins' response to spin–orbit coupling comes out unstable. An unstable response may be the method's fault, or the calculated collinear order may be no minimum.", "The remaining notes are on the crystal's structure and ground state.", "The ground state's band edges weren't searched for again with spin–orbit coupling, so its gap with that may be too wide."]}, "run_times": {"this_calculation": ["r²SCAN single point with force-theorem magnetic anisotropy, stopped by an error, 3 runs (76 atoms, 16 k-points, spin-polarised): 6.5 to 13 min each on 16 vCPUs (AMD EPYC), summing to 28 min."]}}